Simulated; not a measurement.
{"formula": "Ba2Ga3Al5", "space_group": "Ibam", "property": "electric field gradients and quadrupole couplings", "method": {"name": "r²SCAN", "program": "dft", "known_error": "In our tests on 74 crystals, 83 quadrupole couplings of various elements lay typically 10% from the measured ones, and within 25% four times in five, though small ones can be far off."}, "notes": ["The gradients are for atoms at rest. Vzz is the tensor's principal value of largest size. A coupling is the size of eQVzz/h, for the isotope's tabulated quadrupole moment Q (Stone, IAEA, INDC(NDS)-0833, 2021). A site's number counts its element's sites in the structure's order."], "caution": "Some of these results are doubtful; see the notes after them.", "values": {"sites": {"Ba": {"Vzz_1e21_V_per_m2": 3.68, "asymmetry": 0.09, "isotope": "137Ba", "quadrupole_coupling_size_MHz": 21.0, "highest_NQR_line_MHz": 10.5}, "Ga1": {"Vzz_1e21_V_per_m2": -7.42, "asymmetry": 0.01, "isotope": "69Ga", "quadrupole_coupling_size_MHz": 30.7, "highest_NQR_line_MHz": 15.3}, "Ga2": {"Vzz_1e21_V_per_m2": -1.22, "asymmetry": 0.11, "isotope": "69Ga", "quadrupole_coupling_size_MHz": 5.06, "highest_NQR_line_MHz": 2.53}, "Al1": {"Vzz_1e21_V_per_m2": -1.58, "asymmetry": 0.19, "Vzz_axis": "along a", "isotope": "27Al", "quadrupole_coupling_size_MHz": 5.59, "highest_NQR_line_MHz": 1.66}, "Al2": {"Vzz_1e21_V_per_m2": -1.94, "asymmetry": 0.08, "Vzz_axis": "along a", "isotope": "27Al", "quadrupole_coupling_size_MHz": 6.88, "highest_NQR_line_MHz": 2.06}, "Al3": {"Vzz_1e21_V_per_m2": 0.32, "asymmetry": 0.85, "Vzz_axis": "at 21° to its shortest bond (to Ga)", "isotope": "27Al", "quadrupole_coupling_size_MHz": 1.12, "highest_NQR_line_MHz": 0.303}}}, "structure": {"cell": {"a": 11.081, "b": 12.853, "c": 6.415}, "sites": [["Ba", "8j", 0.2422, 0.1248, 0], ["Ga", "4a", 0, 0, 0.25], ["Ga", "8j", 0.1353, 0.3798, 0], ["Al", "4b", 0.5, 0, 0.25], ["Al", "8g", 0, 0.2623, 0.25], ["Al", "8j", 0.1252, 0.8721, 0]], "relaxed_in": "r²SCAN", "starting_structure": "a calculated one from the Alexandria database"}, "ground_state": {"method": "r²SCAN", "program": "dft", "energy_above_hull_meV_per_atom": 6, "magnetic_order": "none"}, "notes_on_the_results": {"notes": ["By Löwdin's projections, Al1's p orbital along the axis of Vzz holds 0.72 electrons, and the two across it 0.61 each on average; Al2's p orbital along the axis of Vzz holds 0.75 electrons, and the two across it 0.63 each on average; Al3's p orbital along the axis of Vzz holds 0.68 electrons, and the two across it 0.72 each on average. These counts move charge from anions to cations, so they compare only between sites with like neighbours, and to about 0.03 electron. In our tests an imbalance of under 0.2 electron followed the gradient poorly.", "At Ba, Ga1 and Ga2, a coarser mesh of k-points may change the gradient by up to a quarter, or by 0.04 × 10²¹ V/m² where it is small.", "Where the asymmetry is near 1, Vzz's sign and axis say little."]}, "run_times": {"this_property": ["r²SCAN single point with electric field gradients, 2 runs (20 atoms): 15 s (256 k-points) and 24 s (500 k-points) on 16 vCPUs (AMD EPYC).", "r²SCAN single point (20 atoms, 256 k-points): 20 s on 16 vCPUs (AMD EPYC).", "Together these used 16 vCPU-minutes."]}}